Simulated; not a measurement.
{"formula": "Zr3Ti2Cu3", "space_group": "Immm", "property": "magnetic ordering temperature, exchange couplings and magnons", "method": {"name": "r²SCAN linear response, with a classical Monte Carlo", "program": "The DFT code and UppASD 6.0.2"}, "notes": ["The spins are turned slightly, with all the electrons free to relax, and the energy is mapped on E = −Σ J e·e over pairs of unit vectors, so a positive J favours parallel spins.", "The model leaves out anisotropy, which can hold a collinear order against a small gain.", "The Curie–Weiss temperature is much rougher than an ordering temperature, and can have the wrong sign where couplings compete.", "A coupling's neighbours are the number of such pairs that an atom of its first site has, on average.", "An element's sites are numbered as they come in the structure.", "The remaining notes are on the crystal's structure and ground state.", "r²SCAN can give a metal moments that are too large, or that the real one lacks, and can choose the wrong order."], "caution": "Some of these results are doubtful; see the notes after them.", "values": {"curie_temperature_K": null, "mean_field_temperature_K": null, "curie_weiss_temperature_K": 146, "model_keeps_the_order": false, "magnon_bandwidth_meV": null, "mean_spins_with_what_they_induce_μB": {"Zr1": 1.5, "Ti": 0.52}, "chief_couplings": [{"pair": "Ti–Ti", "distance_Å": 2.81, "neighbours": 4, "spins": "parallel", "J_meV": 7.3}, {"pair": "Ti–Ti", "distance_Å": 3.23, "neighbours": 2, "spins": "parallel", "J_meV": -6.4}, {"pair": "Ti–Ti", "distance_Å": 4.55, "neighbours": 2, "spins": "parallel", "J_meV": 5.3}, {"pair": "Zr1–Zr1", "distance_Å": 3.23, "neighbours": 2, "spins": "parallel", "J_meV": 20.5}, {"pair": "Zr1–Zr1", "distance_Å": 4.55, "neighbours": 2, "spins": "parallel", "J_meV": 5.5}, {"pair": "Zr1–Zr1", "distance_Å": 6.46, "neighbours": 2, "spins": "parallel", "J_meV": -3.4}, {"pair": "Zr1–Ti", "distance_Å": 5.62, "neighbours": 8, "spins": "opposed", "J_meV": -1.1}]}, "structure": {"cell": {"a": 3.23, "b": 4.552, "c": 18.857}, "sites": [["Zr", "2a", 0, 0, 0], ["Zr", "4j", 0.5, 0, 0.3768], ["Ti", "4i", 0, 0, 0.2413], ["Cu", "2c", 0.5, 0.5, 0], ["Cu", "4j", 0.5, 0, 0.1318]], "relaxed_in": "r²SCAN", "starting_structure": "a calculated one from the Alexandria database"}, "ground_state": {"method": "r²SCAN", "program": "dft", "energy_above_hull_meV_per_atom": 65, "magnetic_order": "ferrimagnetic"}, "notes_on_the_results": {"notes": ["In this calculation it is a metal. The moments on Zr2 (0.29 μB) and Cu1 (0.16 μB) count as induced, and not as spins. Induced moments are by Hirshfeld's partitioning.", "All of one atom's couplings add up to: Zr1 +53.8, Ti +30.7 meV. In such a sum each counts as positive where it favours this order. The model fades them out between 12 and 24 Å, and each sum is of the faded ones, though the chief couplings are given whole. In the model, parallel spins lie 5.3 meV per spin above this order, with the structure held.", "Cooled in UppASD, the model ends in a spiral or canted state, 1.4 meV per spin below this order. That gain is 6.9% of the cooled state's energy. In that state the Ti–Ti pairs at 2.81 Å that are parallel in this order have a mean cosine of +0.49, and the Ti–Ti pairs at 3.23 Å that are parallel in this order have a mean cosine of −0.43.", "In a classical Monte Carlo (UppASD) the cooled state orders at 94 K, against 184 K in mean field. Since that state isn't the collinear order that was calculated, neither of its temperatures is given as a value. Couplings from small turns may not hold so far from the calculated order, so they suggest only that turning some spins would lower it. Pairs with the small moments of Ti carry 72% of the couplings. Such moments change their size as they turn, which the model leaves out, so the temperatures are rough. In a ferrimagnet the Curie–Weiss temperature describes only the susceptibility far above the transition, and says little about the transition itself.", "The response is on a k-mesh of 675 points, with a smearing of 0.1 eV.", "A metal's distant couplings converge slowly. In our test on 142 metals of up to 16 atoms, by the force theorem, a k-mesh 1.5 times as fine, with the couplings faded out by 36 Å, changed the mean-field temperature by a median 1%. It changed those stiffnesses and magnon speeds that we would give as values by a median 3%, and one in ten by over 14%, and it reversed the order's stability against small turns in 9 of the metals."]}, "run_times": {"this_property": ["r²SCAN single point (8 atoms, 96 k-points, spin-polarised, light settings): 11 s on 4 vCPUs (Intel Xeon).", "r²SCAN single point with exchange couplings (8 atoms, 675 k-points, spin-polarised): 32 min on 8 vCPUs (Intel Xeon).", "UppASD, classical Heisenberg Monte Carlo temperature scan with the model's ground state (3 spins and 1,871 couplings per cell, supercells of some thousands of spins): 7.8 min on 4 vCPUs (AMD EPYC).", "Together these used 4.8 vCPU-hours."]}}